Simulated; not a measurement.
{"title": "Diffusion of Sc through TaSi₂, by Ta vacancies", "series": ["Guests in TaSi₂, on the Ta site", "Sc in silicides, on a metal's site"], "method": "Plane-wave PAW DFT in our DFT code, in a neutral periodic cell of the ideal crystal, of fixed size, at 0 K, with no zero-point energy or spin–orbit coupling. The learned potentials PET-MAD-S 1.6 and PET-OMat-S 1.0 proposed starting structures, and give none of the values. r²SCAN relaxed them with quicker settings: a 2×2×2 k-mesh, a smearing of 0.2 eV, coarser grids, larger cores for a host's late metals, and plane waves that fade out around 390 eV. r²SCAN's energies are single points at those structures, on a 5×5×5 mesh (interpolated from a coarser one) with that cutoff at 390 eV and a search for lower electronic and magnetic states, and are extrapolated from a smearing of 0.1 eV to none. PBEsol, RPBE and optB86b-vdW gave single points on the coarse mesh, with spin only where r²SCAN has moments and with those structures stretched to each one's own lattice, and take r²SCAN's correction for the mesh. Tantalum has 13 valence electrons.", "search": "As the barrier was high, each potential led a search of its own. In the one that is kept, the potential found 23 forms and tried 159 paths between them. Over both, r²SCAN made 57 relaxations, screened the saddles that could matter by single points, and made 35 climbing-image elastic bands, from bent starts. No saddle's vibrations were calculated. The search allows one vacancy, within 5.9 Å of the guest, and at most one host atom on a wrong site, so it leaves out clusters of vacancies. This is diffusion through the perfect lattice, while in a real film grain boundaries are often much faster.", "definitions": "The migration barrier is the highest saddle of the lowest path found on which the guest can travel without end, over the defect's lowest form. The pair has to travel as a whole, so the vacancy must also get round the guest, or leave it and come back. A binding energy is positive where the two attract. The activation energies are the highest saddle over the lone guest on its site, with and without the cost of making the vacancy, and hold at low temperature while few guests are paired. But where a vacancy costs less than the binding energy, most guests on these sites are paired in equilibrium, so the one with equilibrium vacancies counts from the pair, and equals the migration barrier. Clusters aren't allowed for. A guest that prefers another sort of site has to pay that difference too. A removed host atom goes to a reservoir at either of two limits. Each is where the host meets that pure element (body-centred cubic Ta; diamond-cubic Si) or, if that comes first, where the other element's vacancies cost nothing. Each method has its own limits, which are named as in r²SCAN. These are outer bounds, which ignore antisites, the host's other compounds and any that the guest would form. A relaxation volume is by how much the defect would swell the crystal at a fixed shape (which the bulk modulus also assumes), and directions are on the conventional cell's three axes.", "known_errors": "Against measurements, the main method's activation energies with equilibrium vacancies, taken at a pure element's chemical potential or midway between the two and not at these records' narrower limits, were 51% off on average (2.25 eV, and at worst 101% too high, for Mo in MoSi₂) for 10 cases in TiC, ZrC, NbC, NiAl, MoSi₂, TiSi₂, CoSi₂ and TiN, and 9 were too high. That misses our mark for the values. The other functionals erred alike. The cell's size and the search's limits explain a part. The rest, which wasn't tested, is probably that real samples are off stoichiometry, and diffuse by clusters of defects or along boundaries. So diffusion in a real film may be many decades faster. The barrier wasn't checked apart from the other terms. In tests, a final mesh 1.6 times as dense moved 9 barriers by 0.01 eV on average (0.4% of their size, and 0.03 eV at most), and 21 vacancies' formation energies by 0.03 eV on average (1.4% of their size, and 0.13 eV at most). Cells of twice the size moved 14 barriers by 0.09 eV on average (3.0% of their size, and 0.39 eV at most), and 12 vacancies' formation energies by 0.07 eV on average (2.3% of their size, and 0.29 eV at most). VASP in our DFT code's place moved 7 barriers by 0.01 eV on average (0.3% of their size, and 0.02 eV at most), and 4 vacancies' formation energies by 0.01 eV on average (0.3% of their size, and 0.02 eV at most). The search can miss a lower path or form. Of 53 routes that a test searched again, twice as hard and with other potentials, 4 ended with a saddle or a resting form over 0.1 eV lower, and 2 with one that much higher, by up to 23% of the barrier. Binding energies are less sure in proportion. The denser mesh moved 7 of them by 0.03 eV on average (9% of their size, and 0.06 eV at most), and the larger cells moved 10 by 0.04 eV (10%, and 0.14 eV at most).", "doubts": ["Some of these results are doubtful; see the notes after them."], "host": {"name": "TaSi₂", "structure": "CrSi₂ type", "space_group": "P6_222 (180)", "r²SCAN lattice constants, Å": [4.777, 4.777, 6.556], "r²SCAN bulk modulus, GPa": 196, "supercell": "162 sites, at least 13.11 Å from their images", "formation energy, eV per atom": {"r²SCAN": -0.46, "PBEsol": -0.58, "RPBE": -0.44, "optB86b-vdW": -0.45}, "r²SCAN mean Bader charges, e": {"Ta": 0.94, "Si": -0.47}, "r²SCAN chemical potentials, in eV from the pure elements'": {"Ta-rich": {"Ta": 0.0, "Si": -0.69}, "Si-rich": {"Ta": -1.38, "Si": 0.0}}}, "values": {"migration barrier, eV": {"r²SCAN": 5.6, "PBEsol": 5.74, "RPBE": 5.35, "optB86b-vdW": 5.55}, "vacancy's formation energy, eV": {"against pure Ta": {"r²SCAN": 3.39, "PBEsol": 3.29, "RPBE": 2.99, "optB86b-vdW": 3.09}, "Ta-rich": {"r²SCAN": 3.39, "PBEsol": 3.29, "RPBE": 2.99, "optB86b-vdW": 3.09}, "Si-rich": {"r²SCAN": 2.01, "PBEsol": 1.54, "RPBE": 1.66, "optB86b-vdW": 1.73}}, "activation energy with equilibrium vacancies, eV": {"Ta-rich": {"r²SCAN": 8.86, "PBEsol": 8.91, "RPBE": 8.23, "optB86b-vdW": 8.52}, "Si-rich": {"r²SCAN": 7.48, "PBEsol": 7.17, "RPBE": 6.89, "optB86b-vdW": 7.16}}, "binding energy of the lowest pair, eV": {"r²SCAN": 0.14, "PBEsol": 0.12, "RPBE": 0.12, "optB86b-vdW": 0.12}, "activation energy at a fixed concentration of vacancies, eV": {"r²SCAN": 5.46, "PBEsol": 5.62, "RPBE": 5.24, "optB86b-vdW": 5.43}, "r²SCAN binding energy of a pair 4.78 Å apart, partly with the quicker settings, eV": 0.02, "the path's highest hop that moves the guest": {"in which": "the guest moves 4.57 Å", "its top over the lowest pair, eV": {"r²SCAN": 5.54, "PBEsol": 5.74, "RPBE": 5.35, "optB86b-vdW": 5.55}}, "directions": "That barrier is for travel along [0 0 1] or any equivalent. A vacancy that goes further than 5.9 Å from the guest wasn't tried, and might open more directions at that barrier.", "migration barrier in all three dimensions (an upper bound), eV": {"r²SCAN": 5.87, "PBEsol": 5.77, "RPBE": 5.51, "optB86b-vdW": 5.57}, "agreement": "r²SCAN, PBEsol, RPBE and optB86b-vdW put the migration barrier from 5.35 to 5.74 eV, a spread of 7% of r²SCAN's value."}, "rates": {"about": "Each is log₁₀ of a rate in s⁻¹, as ν exp(−E/kT) with that functional's energy. ν is 3.7 THz, the frequency in a sine-shaped well of the limiting hop's r²SCAN height, length and mass. That leaves out the entropy and the number of equivalent hops, which can add two or more decades, and an error of 0.1 eV is 0.75 decades at 400 °C.", "one pair's passages over the highest saddle": {"100 °C": {"r²SCAN": -63.1, "PBEsol": -65.0, "RPBE": -59.7, "optB86b-vdW": -62.3}, "400 °C": {"r²SCAN": -29.4, "PBEsol": -30.4, "RPBE": -27.5, "optB86b-vdW": -29.0}, "800 °C": {"r²SCAN": -13.7, "PBEsol": -14.4, "RPBE": -12.6, "optB86b-vdW": -13.5}}}, "the lowest form, in r²SCAN": {"form": "The guest is on a site of Ta, 0.05 Å from its centre. Empty site: Ta (4.6 Å from the guest).", "guest's nearest atoms' distances, Å": {"Si": [2.62, 2.62, 2.63, 2.65, 2.73, 2.74, 2.76, 2.82, 2.82, 2.88], "Ta": [3.21, 3.23, 3.23, 3.28]}, "guest's Bader charge, e": 1.39, "guest's Bader volume, Å³": 9.6, "guest's moment, μB": 0.0, "relaxation volume, Å³": -0.2, "atoms around the guest (x y z from it, Å)": "Si 1.24 -0.69 -2.20; Si -1.20 -0.69 2.22; Si 1.26 0.63 2.22; Si -1.29 0.68 -2.21; Si -2.37 -1.35 0.02; Si 2.43 1.27 0.02; Si 2.42 -1.32 0.01; Si -2.45 1.40 -0.08; Si 0.03 2.82 0.01; Si 0.04 -2.88 0.02; Ta -1.15 2.03 2.21; Ta 1.23 2.04 -2.17; Ta -1.17 -2.09 -2.18; Ta 1.22 -2.10 2.21"}, "the highest saddle, in r²SCAN": {"on a hop in which": "an atom of Ta moves 3.3 Å", "that atom's nearest atoms' distances, Å": {"Si": [2.36, 2.36, 2.53, 2.54, 2.72, 2.73]}, "guest's nearest atoms' distances, Å": {"Si": [2.61, 2.62, 2.63, 2.64, 2.74, 2.77, 2.78, 2.79, 2.81, 2.86], "Ta": [3.18, 3.22, 3.25, 3.3]}, "guest's Bader charge, e": 1.39, "guest's Bader volume, Å³": 9.6, "guest's moment, μB": 0.0, "relaxation volume, Å³": 9.8, "atoms around the guest (x y z from it, Å)": "Si -1.16 -0.71 2.23; Si -1.21 0.67 -2.22; Si 1.26 -0.69 -2.20; Si 1.30 0.62 2.21; Si -2.39 -1.32 0.05; Si 2.46 1.26 0.03; Si 2.44 -1.34 0.01; Si -2.44 1.36 -0.06; Si 0.07 2.81 0.00; Si 0.04 -2.86 0.02; Ta -1.12 2.02 2.20; Ta -1.18 -2.07 -2.17; Ta 1.30 2.03 -2.17; Ta 1.27 -2.11 2.21"}, "path": {"about": "Energies here are r²SCAN's with the quicker settings, over form A, which is the lowest with the final ones. These hops can be repeated without end, and each round advances the guest by 2.19 Å along [0 0 1] on average.", "forms": {"A": {"energy, eV": 0.0, "form": "The guest is on a site of Ta, 0.05 Å from its centre. Empty site: Ta (4.6 Å from the guest)."}, "B": {"energy, eV": 0.12, "form": "The guest is on a site of Ta, 0.03 Å from its centre. Empty site: Ta (4.7 Å from the guest)."}}, "hops": [{"from": "A", "to": "B", "in which": "an atom of Ta moves 3.3 Å", "top, eV": 5.67}, {"from": "B", "to": "A", "in which": "an atom of Ta moves 3.3 Å", "top, eV": 5.67}, {"from": "A", "to": "A", "in which": "the guest moves 4.57 Å", "top, eV": 5.59}]}, "notes_on_the_results": {"doubts": ["A host atom's hop limits the path, and atoms can take wrong sites well under its top. Cycles with two host atoms on wrong sites weren't tried, so the barrier is an upper bound."]}, "run_times": ["r²SCAN relaxation of the perfect supercell, in our DFT code (162 atoms): 145 s on 16 vCPUs (AMD EPYC).", "r²SCAN single points at the full cutoff, on the fine mesh with a search for lower electronic states, and on the coarse mesh, in our DFT code, 2 runs (161 to 162 atoms): 440 to 557 s each on 32 vCPUs (AMD EPYC).", "single points in PBEsol, RPBE, optB86b-vdW, in our DFT code, 2 runs (161 to 162 atoms): 196 to 198 s each on 8 vCPUs (AMD EPYC).", "relaxations of a reference crystal or molecule in each functional, in our DFT code, 8 runs (1 to 9 atoms): 5 to 43 s each on 8 vCPUs (AMD EPYC).", "a search for forms and paths with the learned potential PET-OMat-S 1.0, which only proposes structures (161 atoms): 1,300 s on 8 vCPUs (AMD EPYC).", "a stretch of the search for the lowest path, which is many r²SCAN relaxations and elastic bands, in our DFT code, 2 runs (161 atoms): 749 to 1,152 s each on one H100.", "a search for forms and paths with the learned potential PET-MAD-S 1.6, which only proposes structures (161 atoms): 3,280 s on 8 vCPUs (Intel Xeon).", "r²SCAN single points at the full cutoff, on the fine mesh with a search for lower electronic states, and on the coarse mesh, in our DFT code, 6 runs (161 to 162 atoms): 34 to 63 s each on one H100.", "single points in PBEsol, RPBE, optB86b-vdW, in our DFT code, 2 runs (161 to 162 atoms): 14 to 41 s each on one H100.", "a search for single sites' forms with the learned potential PET-OMat-S 1.0, which only proposes structures, 2 runs (161 to 162 atoms): 66 to 294 s each on 4 vCPUs (AMD EPYC, Intel Xeon).", "r²SCAN relaxations of one site, in our DFT code, 2 runs (161 to 162 atoms): 93 to 478 s each on 8 vCPUs (AMD EPYC)."]}